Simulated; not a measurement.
{"formula": "Nb6RhSn", "space_group": "Pm-3", "property": "magnetic ground state among collinear orders", "method": {"name": "r²SCAN", "program": "dft", "known_error": "On metals with no moment on V to Ni or in an f shell in our tests, it told rightly whether a magnet has a net moment or is an antiferromagnet in 4 of 7, gave moments to 7 of 18 that have no magnetic order, and made weak magnets' moments several times too large. Its competing phases and elements may have used any of our builds. Put on one zero, their energies agreed within 0.13 meV per atom in nine of ten, but about one magnetic run in fifty ended in another state."}, "notes": ["The values leave out spin–orbit coupling."], "values": {"magnetic_order": "none", "kind_of_order_is_decided_in_this_method": true, "net_moment_μB_per_formula_unit": 0.0}, "structure": {"cell": {"a": 5.223}, "sites": [["Nb", "6f", 0.2421, 0, 0.5], ["Rh", "1a", 0, 0, 0], ["Sn", "1b", 0.5, 0.5, 0.5]], "relaxed_in": "r²SCAN", "starting_structure": "a calculated one from the Open Quantum Materials Database"}, "ground_state": {"method": "r²SCAN", "program": "dft", "energy_above_hull_meV_per_atom": 52}, "notes_on_the_results": {"notes": ["No lower state came from starting with parallel or opposed spins."]}}